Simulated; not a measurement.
{"formula": "Al4SbAs3", "space_group": "P-43m", "property": "point defect", "of": {"defect": "Sb vacancy"}, "method": {"name": "r²SCAN+rVV10 supercell at one k-point, searched from several starting structures in PBEsol, corrected for its size, and set against HSE06's band edges", "program": "VASP 6.6.1, with our DFT code for the band edges and the permittivity, and pydefect 0.10.1 for the correction", "known_error": "Seven anion vacancies' levels were 0.6 eV from measured ones on average; formation energies were 0.5 eV off for Schottky and Frenkel pairs, nearly all in halides, and a like calculation of neutral oxygen vacancies was 0.8 eV off."}, "notes": ["Charges from +3 to −3 were calculated, in a supercell of 48 atoms whose images lie 10.0 Å apart. There, at one mean-value k-point, away from Γ, VASP relaxed 19 defect structures with PBEsol, and then, with r²SCAN+rVV10, the best at each charge that the defect held. A relaxation stops, often at its first step in the second functional, once it is predicted to gain under 4 meV more in the first or 8 meV in the second, and that gain is counted. One that runs out of steps may have up to 50 meV left. The size correction (after Kumagai and Oba) uses a static permittivity of 10.7.", "The remaining notes are on the crystal's structure and ground state.", "Without spin–orbit coupling, a narrow gap in r²SCAN+rVV10 of a compound of Sb, Te, Hg or Tl can be too wide as well as too narrow.", "With spin–orbit coupling a gap in r²SCAN+rVV10 is usually too narrow, so it needn't be nearer the real one than the gap without."], "caution": "Some of these results are doubtful; see the notes after them.", "structure": {"cell": {"a": 5.79}, "sites": [["Al", "4e", 0.2591, 0.2591, 0.2591], ["Sb", "1a", 0, 0, 0], ["As", "3c", 0, 0.5, 0.5]], "relaxed_in": "r²SCAN+rVV10", "starting_structure": "an ordered model of a disordered alloy, made by putting other elements into a structure from the Materials Project or the Crystallography Open Database and relaxing it with the learned potential PET-OMat"}, "values": {"host_band_gap_eV": 1.36, "stable_charges": [1, -1], "further_charges_may_be_stable": true, "transition_levels": [{"charges": "+1/-1", "above_valence_band_eV": 0.94, "below_conduction_band_eV": 0.42}], "formation_energy_with_fermi_level_at_valence_band_top_eV": {"+3": 2.28, "+2": 2.27, "+1": 2.23, "0": 3.18, "-1": 4.11, "-2": 6.15}, "formation_energy_with_fermi_level_in_mid_gap_eV": 2.91, "growth_for_these_energies": {"favours_the_defect": "most", "chemical_potentials_from_elements_at_0_K_eV": {"Sb": -0.47}, "in_equilibrium_with": ["the phases into which the crystal would decompose, in its place", "elemental Al", "solid AlAs from the Materials Project"]}, "opposite_growth": {"chemical_potentials_from_elements_at_0_K_eV": {"Sb": 0.0}, "in_equilibrium_with": ["the phases into which the crystal would decompose, in its place", "elemental Sb"], "adds_to_formation_energy_eV": 0.48}, "capture_of_a_carrier": {"charge_before": -1, "captures": "hole", "zero_phonon_line_eV": 0.93, "relaxation_energy_eV": 0.4, "mean_phonon_energy_meV": 26, "huang_rhys_factor": 15.4, "classical_barrier_to_nonradiative_capture_eV": 0.18, "emission_peak_if_radiative_eV": 0.54, "emission_width_at_300_K_eV": 0.35}}, "ground_state": {"method": "r²SCAN+rVV10", "program": "our DFT code", "energy_above_hull_meV_per_atom": 30, "magnetic_order": "none"}, "repeats": [{"of": "the study of a defect", "report": ["With r²SCAN+rVV10, our DFT code recomputed the charge states that are stable or nearly so, on VASP's structures, with its own PAW files and elemental energies. The conditions of growth, the permittivity and HSE06's shift of the band edges weren't recomputed. Our DFT code's orbitals weren't examined, so VASP's runs decide which states count, and which of them move with a band edge. VASP's values are in brackets. Counting from the valence-band top, it has (+1/−1) at 0.95 eV (0.94 eV). The defect's formation energy in mid-gap is 2.93 eV (2.91 eV), and its emission peaks at 0.54 eV (0.54 eV). The band is 0.35 eV wide (0.35 eV) at 300 K, but that keeps the phonons' energy from VASP's forces. The light is that of the transition that was picked from VASP's levels, and its relaxation is 0.41 eV (0.40 eV)."], "run_times": {"this_calculation": ["Our DFT code, r²SCAN+rVV10 single point, 7 runs (1 k-point): from 15 s (47 atoms, charged cell) to 31 s (47 atoms, spin-polarised) on 4 vCPUs (AMD EPYC), summing to 2.6 min.", "pydefect, finite-size charge corrections, 5 runs: 2 to 3 s each on 4 vCPUs, summing to 11 s.", "Our DFT code, r²SCAN+rVV10 single point with band energies, 2 runs (8 atoms, 5×5×5 k-mesh): 7 s (bands at 4 k-points) and 10 s (bands at 26 k-points) on 4 vCPUs (AMD EPYC).", "Together these used 12 vCPU-minutes."]}}], "notes_on_the_results": {"notes": ["Aligned by the mean electrostatic potential, HSE06's valence-band top lies 0.23 eV below r²SCAN+rVV10's, and its conduction-band bottom 0.08 eV above r²SCAN+rVV10's, whose gap is 1.05 eV with the supercell's settings. These values leave out spin–orbit coupling, which narrows the ground state's gap by 0.14 eV. Unless it is said below, a deep level stays put while those edges move, so its depth changes by that edge's shift.", "The level (+1/−1) takes more than one electron at once, but there the charge 0 lies 0.01 eV higher, so near that a negative U isn't shown.", "At a charge of +1, its 4 nearest Al (at first 2.60 Å away) move about 0.2 Å inwards. At a charge of −1, its 4 nearest Al (at first 2.60 Å away) move about 0.5 Å inwards.", "At a charge of +3 it or the atoms near it can rearrange, but the best such structure that was found misses being stable by 0.06 eV where it comes nearest: its 4 nearest Al (at first 2.60 Å away) move about 0.35 Å outwards.", "These energies put the crystal 30 meV per atom above its competing phases of other formulas, so it is taken as level with them, which narrows the chemical potentials' range or fixes them.", "At a charge of −1 the defect can capture a hole from the valence-band top, which frees 0.93 eV. The atoms then move, by 3.3 amu^½ Å in mass-weighted distance, and give 0.40 eV to phonons, so the emission peaks at 0.54 eV. Of that relaxation, 0.03 eV is the correction for the cell's size, mostly for the ions' polarisation beyond it. The motion and its forces are only those within the cell. By the forces that set off that motion, the phonons' mean energy is 26 meV, and so the Huang–Rhys factor is 15. That makes the band 0.24 eV wide at half its height in the cold, and 0.35 eV at 300 K. The two states' parabolas cross 0.18 eV up, which is the classical barrier to capture without light. Any error in HSE06's gap passes into these energies. This capture is at the level (0/−1), 0.93 eV above the valence-band top and 0.42 eV below the conduction-band bottom. That isn't among the levels above, since the state at a charge of 0 misses being stable by 0.01 eV where it comes nearest. In that state, with one unpaired electron and 45% of the atoms' spin on four Al, its 4 nearest Al (at first 2.60 Å away) move about 0.4 Å inwards. Stiff modes rule the phonons' mean energy, so the Huang–Rhys factor is a lower bound. In our tests in GaN, this method's emission peaks were 0.15 to 0.9 eV too low.", "With the Fermi level at the conduction-band bottom, As on Sb's site and a distant vacancy of As together cost 1.1 eV less, so there this vacancy may turn into such a pair.", "With the Fermi level at the valence-band top, the formation energy is 8.29 eV at a charge of −3. By these runs that charge is never stable, and in a larger cell the defect may not keep it."]}, "run_times": {"this_property": ["Our DFT code, r²SCAN single point, 2 runs (8 atoms): 7 s (54 k-points) and 8 s (256 k-points) on 4 vCPUs (AMD EPYC).", "Our DFT code, r²SCAN single point with band energies, 3 runs (8 atoms): from 5 s (54 k-points, bands at 2 k-points) to 8 s (54 k-points, bands at 19 k-points) on 4 vCPUs (AMD EPYC), summing to 19 s.", "Our DFT code, HSE06 single point with band energies (8 atoms, 5×5×5 k-mesh, bands at 1 k-point): 29 s on 16 vCPUs (AMD EPYC).", "Our DFT code, r²SCAN DFPT Γ-point phonons, permittivity and Born charges with their ground state (8 atoms, 108 k-points, 500-point k-mesh for the density and further k-points of its own for the field's response): 20 s on 16 vCPUs (AMD EPYC).", "pydefect, finite-size charge corrections, 23 runs: 2 to 3 s each on 4 vCPUs, summing to 50 s.", "Its runs, timed or not, include those on the perfect crystal, and any on an element, but not those behind its hull of competing phases."]}}